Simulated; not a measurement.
{"formula": "Pd5Pt", "space_group": "Cmmm", "property": "plasma frequency and Fermi velocity", "method": {"name": "r²SCAN", "program": "The DFT code and BoltzTraP2 26.3.1", "known_error": "In our tests on 28 metals, its plasma frequencies missed the measured ones by 13% in the median and were mostly too high, most of all in the magnets Fe and FeSn, at 1.7 and 2.6 times the measured."}, "notes": ["BoltzTraP2 interpolated the bands from 6562 irreducible k-points. The sums over the Fermi surface are at 300 K, without spin–orbit coupling. The plasma frequency is Drude's, unscreened. All electrons are taken to have one mean free path λ, which isn't calculated. Correlations that make electrons heavier are left out.", "These are the figures of the magnetic order that is given, and can change much with that order.", "The remaining notes are on the crystal's structure and ground state.", "The magnetic orders were compared without spin–orbit coupling, which is strong on Pt, and can change which is lowest."], "caution": "The crystal's structure or ground state is in some doubt; see the notes after the results.", "values": {"plasma_frequency_eV": 6.31, "rms_fermi_velocity_1e5_m_per_s": 3.93, "resistivity_times_mean_free_path_1e-16_ohm_m2": 6.15, "lowest_plasma_frequency_eV": 6.25, "highest_plasma_frequency_eV": 6.41, "resistivity_times_mean_free_path_along_best_axis_1e-16_ohm_m2": 5.78, "resistivity_times_mean_free_path_along_worst_axis_1e-16_ohm_m2": 6.38, "spin_polarisation_of_current_percent": -3}, "structure": {"cell": {"a": 3.908, "b": 11.779, "c": 3.912}, "sites": [["Pd", "2a", 0, 0, 0], ["Pd", "4i", 0, 0.3339, 0], ["Pd", "4j", 0, 0.1669, 0.5], ["Pt", "2c", 0.5, 0, 0.5]], "relaxed_in": "r²SCAN", "starting_structure": "a calculated one from the Alexandria database"}, "ground_state": {"method": "r²SCAN", "program": "dft", "energy_above_hull_meV_per_atom": 4, "magnetic_order": "ferromagnetic"}, "notes_on_the_results": {"notes": ["The plasma frequency is 6.41 eV along a, 6.29 along c and 6.25 along b, with a root mean square of 6.31.", "The resistivity times λ is 5.78 × 10⁻¹⁶ Ω m² along a, 6.31 along b and 6.38 along c, with a harmonic mean of 6.15.", "The mean plasma frequency is 4.39 eV for the majority spin and 4.54 eV for the minority spin, which add in squares. In these sums the two spins have 0.34 and 1.15 states per eV and atom, with root-mean-square velocities of 5.74 and 3.21 × 10⁵ m/s. With one relaxation time, the current's spin polarisation is 3%, in favour of the minority spin.", "The remaining notes are on the crystal's structure and ground state.", "DFT often gives a metal weak moments that the real one lacks, so this one's may not be real."]}, "run_times": {"this_property": ["r²SCAN single point with band energies, 23 runs (6 atoms, 972 k-points, spin-polarised): from 11 s (bands at 149 k-points) to 26 s (bands at 375 k-points) on 16 vCPUs, summing to 7.4 min.", "BoltzTraP2, band interpolation and Boltzmann transport, 4 runs (6 atoms): from 29 s (18 bands, 149 irreducible k-points) to 63 s (19 bands, 2,448 irreducible k-points) on 4 vCPUs (AMD EPYC), summing to 2.5 min.", "BoltzTraP2, band interpolation and Boltzmann transport (6 atoms, 19 bands, 6,562 irreducible k-points): 2.7 min on 32 vCPUs (Intel Xeon).", "Together these used 3.6 vCPU-hours."]}}